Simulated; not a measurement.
{"formula": "Sn2TeS3", "space_group": "C2/m", "property": "point defect", "of": {"defect": "N on Te's site"}, "method": {"name": "r²SCAN+rVV10 supercell at one k-point, searched from several starting structures in PBEsol, corrected for its size, and set against HSE06's band edges", "program": "VASP 6.6.1, with our DFT code for the band edges and the permittivity, and pydefect 0.10.1 for the correction", "known_error": "Twenty-four acceptors' levels were 0.26 eV from measured ones on average, and mostly too deep; formation energies were 0.5 eV off for Schottky and Frenkel pairs, nearly all in halides, and a like calculation of neutral oxygen vacancies was 0.8 eV off."}, "notes": ["Charges from +1 to −1 were calculated, in a supercell of 48 atoms whose images lie 11.8 Å apart. There, at one mean-value k-point, away from Γ, VASP relaxed nine defect structures with PBEsol, and then, with r²SCAN+rVV10, the best at each charge that the defect held. A relaxation stops, often at its first step in the second functional, once it is predicted to gain under 4 meV more in the first or 8 meV in the second, and that gain is counted. One that runs out of steps may have up to 50 meV left. The size correction (after Kumagai and Oba) uses a static permittivity of 8 to 20 by axis.", "Only the nearest neighbours are listed, so longer bonds may be left out.", "The remaining notes are on the crystal's structure and ground state.", "Without spin–orbit coupling, a narrow gap in r²SCAN+rVV10 of a compound of Sb, Te, Hg or Tl can be too wide as well as too narrow."], "caution": "Some of these results are doubtful; see the notes after them.", "values": {"stable_charges": null, "transition_levels": null, "formation_energy_with_fermi_level_at_valence_band_top_eV": null, "formation_energy_with_fermi_level_in_mid_gap_eV": null}, "structure": {"cell": {"a": 12.514, "b": 7.539, "c": 9.026, "beta": 133.59}, "sites": [["Sn", "4g", 0, 0.2456, 0], ["Sn", "4i", 0.2509, 0, 0.4963], ["Te", "4i", 0.4339, 0, 0.1658], ["S", "4i", 0.0287, 0, 0.8306], ["S", "8j", 0.2196, 0.2469, 0.6673]], "relaxed_in": "r²SCAN+rVV10", "starting_structure": "a calculated one from the Open Quantum Materials Database"}, "ground_state": {"method": "r²SCAN+rVV10", "program": "our DFT code", "energy_above_hull_meV_per_atom": 40, "magnetic_order": "none"}, "notes_on_the_results": {"notes": ["The band edges are HSE06's, by our DFT code, 1.1 eV apart. Aligned by the mean electrostatic potential, HSE06's valence-band top lies 0.23 eV below r²SCAN+rVV10's, and its conduction-band bottom 0.15 eV above r²SCAN+rVV10's, whose gap is 0.67 eV with the supercell's settings. These values leave out spin–orbit coupling, which hardly changes the ground state's gap. Unless it is said below, a deep level stays put while those edges move, so its depth changes by that edge's shift.", "The defect's levels aren't settled, since at a charge of +1 the whole cell rearranged. Started from the same rearrangement, the perfect supercell gains nothing that matters in PBEsol, so the rearrangement is the defect's own, and reaches too far for this cell.", "The study goes on without counting those runs of the defect, so none of the numbers below is settled. As the Fermi level rises through the gap, the defect's charge goes from +1 to 0, then −1. (+1/0) lies 0.35 eV above the valence-band top and 0.71 eV below the conduction-band bottom. (0/−1) lies 0.56 eV above the valence-band top and 0.50 eV below the conduction-band bottom. A missing state could only deepen the acceptor level.", "At a charge of −1, it has 3 Sn at 2.12 Å, where Te had 3 Sn at 2.88 Å, and lies 1.2 Å off the site. At a charge of 0, with one unpaired electron and 75% of the atoms' spin on one N, it has 3 Sn at 2.21 Å, where Te had 3 Sn at 2.88 Å, and lies 1.2 Å off the site. At a charge of +1, it has 3 Sn at 2.08 to 2.15 Å, where Te had 3 Sn at 2.88 Å, and lies 1.0 Å off the site, and one Te atom has moved 0.7 Å off its site, and one S and one Te have formed a bond of 2.49 Å.", "Formation energy, not settled: 3.08 eV with the Fermi level in mid-gap (2.73 eV at the valence-band top and 2.58 eV at the conduction-band bottom), under the conditions of growth that favour the defect most, with chemical potentials, counted from the elements at 0 K, of −1.03 eV for N and 0.00 eV for Te, in equilibrium with N₂ gas at 1000 K and 1 bar and elemental Te. These energies put the crystal 40 meV per atom above its competing phases of other formulas, so it is taken as level with them, which narrows the chemical potentials' range or fixes them.", "At a charge of −1 the defect can capture a hole from the valence-band top, which frees 0.56 eV. Its luminescence isn't settled, since its levels aren't, so these numbers are only for information. The atoms then move, by 3.0 amu^½ Å in mass-weighted distance, and give 0.37 eV to phonons, so the emission peaks at 0.19 eV. Of that relaxation, 0.07 eV is the correction for the cell's size, mostly for the ions' polarisation beyond it. The motion and its forces are only those within the cell. By the forces that set off that motion, the phonons' mean energy is 17 meV, and so the Huang–Rhys factor is 21. That makes the band 0.19 eV wide at half its height in the cold, and 0.33 eV at 300 K. The two states' parabolas cross 0.02 eV up, which is the classical barrier to capture without light. Any error in HSE06's gap passes into these energies.", "At a charge of +1 at least one starting structure didn't settle, or rearranged the whole cell, and is left out.", "These further numbers aren't settled. Another state at a charge of +1 isn't counted, since the whole cell rearranged. If it is counted, then by r²SCAN+rVV10's own states, at +1, 0 and −1, (+1/0) lies 0.48 eV above the valence-band top.", "The remaining notes are on the crystal's structure and ground state.", "The crystal's relaxation moved far from the starting structure.", "The crystal's relaxation began in space group P-1 with 12 atoms in the primitive cell, and ended within 0.03 Å of the higher symmetry of space group C2/m."]}, "run_times": {"this_property": ["Our DFT code, r²SCAN single point (12 atoms, 36 k-points): 10 s on 4 vCPUs (AMD EPYC).", "Our DFT code, r²SCAN single point (12 atoms, 5×5×5 k-mesh): 8 s on 16 vCPUs (AMD EPYC).", "Our DFT code, r²SCAN single point with band energies, 2 runs (12 atoms, 80 k-points): 12 s (bands at 53 k-points) and 18 s (bands at 247 k-points) on 16 vCPUs (AMD EPYC).", "Our DFT code, r²SCAN single point with band energies (12 atoms, 4×4×4 k-mesh, bands at 4 k-points): 14 s on 4 vCPUs (AMD EPYC).", "Our DFT code, HSE06 single point with band energies (12 atoms, 4×4×4 k-mesh, bands at 4 k-points): 2.6 min on 32 vCPUs (Intel Xeon).", "Our DFT code, r²SCAN DFPT Γ-point phonons, permittivity and Born charges with their ground state (12 atoms, 80 k-points, further k-points of its own for the field's response): 73 s on 16 vCPUs (AMD EPYC).", "pydefect, finite-size charge corrections, 16 runs: 2 to 3 s each on 4 vCPUs, summing to 33 s.", "Its runs, timed or not, include those on the perfect crystal, and any on an element, but not those behind its hull of competing phases."]}}